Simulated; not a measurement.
{"material": "MoNi₄ on β-Ga₂O₃(100)", "family": "contacts to zinc oxide and gallium oxide", "design": {"semiconductor": "beta-Ga2O3", "face": "(100)", "contact": "MoNi4"}, "name": "MoNi₄ on β-Ga₂O₃(100)", "semiconductor": "beta-Ga2O3", "semiconductor_face": "(100)", "contact": "MoNi4", "contact_structure": "relaxed from COD 1523776", "contact_space_group": "I4/m", "spin": "none, so any magnetic order is left out", "terminating_element": null, "segregated_element": null, "method": "Periodic cells of alternating semiconductor and contact, each with two interfaces and its own orientation of the contact, which takes the strain. The learned potential PET-MAD chose each cell's endings and arrangement. The DFT code then relaxed all but the semiconductor's middle in r²SCAN (PAW, 480 eV). A barrier joins r²SCAN's Fermi level to the bulk's HSE06 band edges through the electrostatic potential in that middle. It and the interface energy are means of the cell's two interfaces. The interface energy is against the bulk semiconductor and the strained contact, whose strain energy is the learned potential's, at the chemical potentials given, which are in the middle of any range that is left free, and against the pure element for any added atoms. That with no reservoir has each cell at the potentials that favour it least, of those that the two crystals allow. A relaxation has settled once its forces are under 0.12 eV/Å and the next step promises under 0.03 eV, or once they are under 0.35 eV/Å and two steps have gained under 0.03 eV.", "check_against_measurements": {"summary": "This method failed its comparison with measurements on such contacts. Against published electron barriers of 28 contacts on ZnO and β-Ga₂O₃, it was 0.57 eV off (root mean square), and 0.28 eV too low on average. The difference between two contacts was 0.75 eV off, which is worse than the 0.25 eV of predicting none, as it makes barriers vary with the metal far more than measured ones do. Compounds and interface energies are unchecked. That comparison came before the search was made to favour stoichiometric faces, and a rerun of most of its cases was still worse than predicting none. The calculated gaps of ZnO and β-Ga₂O₃ are only 2.50 and 4.19 eV, against a measured 3.35 (as quoted in Allen's thesis, University of Canterbury, 2008) and 4.88 (as quoted by Mock et al., Physical Review B 96, 245205, 2017), so hole barriers are probably too low. So these values are this method's, and aren't known to be a real contact's.", "properties": {}}, "notes": ["every interface is clean and at 0 K; the search lets the outer 3 to 4 Å of each crystal mix, which for a reactive metal can take up most or all of the contact, as that may be only 11 Å thick", "the search is short and can miss the lowest arrangement, and the barriers have no image lowering or band bending", "the k-mesh is shifted to leave out the zone's centre, so states at a band's very edge aren't sampled; a negative barrier means that the Fermi level lies in the band, and its size is rough", "in choosing the cells, any more or less O than a stoichiometric face has was priced at whichever end of the semiconductor's range of chemical potentials favours it least"], "caution": "Some of these results are doubtful; see the notes after them.", "electron_barrier_eV": 0.39, "hole_barrier_eV": 3.79, "hse06_band_gap_eV": 4.19, "interface_energy_J_per_m2": 2.39, "interface_energy_with_no_reservoir_J_per_m2": 2.4, "values_are": "means over the cells", "cells_without_a_result": 0, "barrier_standard_error_eV": 0.14, "barrier_standard_error_is": "from the 0.27 eV by which such a contact's cells usually scatter", "chemical_potentials_against_the_elements_eV": {"Ga": -2.61, "O": -1.74, "Mo": -0.09, "Ni": -0.02}, "cells": [{"contact_face": "(211)", "contact_strains_percent": [1.6, -5.3], "area_angstrom2": 52.9, "formula": "Ga48Mo12Ni48O72", "electron_barrier_eV": 0.15, "hole_barrier_eV": 4.04, "interface_energy_J_per_m2": 2.36, "k_mesh": [4, 4, 1], "largest_force_eV_per_angstrom": 0.07, "relaxation_settled": true, "thickest_mixed_layer_angstrom": 0.0, "contact_atoms": 60, "contact_atoms_over_3.6_angstrom_from_the_semiconductors": 42, "structure_from_the_learned_potential": {"lattice_angstrom": [[3.038, 5.808, 0.0], [-6.077, 5.808, 0.0], [-1.833, 4.545, 37.263]], "species": ["Mo", "Mo", "Ni", "Ni", "Ni", "Ni", "Ni", "Ni", "Ni", "Ni", "Mo", "Mo", "Ni", "Ni", "Ni", "Ni", "O", "O", "Ga", "Ga", "O", "O", "O", "O", "Ga", "Ga", "Ga", "Ga", "O", "O", "O", "O", "O", "O", "Ga", "Ga", "Ga", "Ga", "Ga", "Ga", "O", "O", "O", "O", "O", "O", "O", "O", "O", "O", "O", "O", "Ga", "Ga", "Ga", "Ga", "Ga", "Ga", "O", "O", "O", "O", "O", "O", "Ga", "Ga", "Ga", "Ga", "Ga", "Ga", "O", "O", "O", "O", "O", "O", "O", "O", "O", "O", "O", "O", "Ga", "Ga", "Ga", "Ga", "Ga", "Ga", "O", "O", "O", "O", "O", "O", "Ga", "Ga", "Ga", "Ga", "Ga", "Ga", "O", "O", "O", "O", "O", "O", "O", "O", "O", "O", "O", "O", "Ga", "Ga", "Ga", "Ga", "Ga", "Ga", "O", "O", "O", "O", "O", "O", "Ga", "Ga", "Ga", "Ga", "O", "O", "O", "O", "Ga", "Ga", "O", "O", "Ni", "Ni", "Ni", "Ni", "Mo", "Mo", "Ni", "Ni", "Ni", "Ni", "Ni", "Ni", "Ni", "Ni", "Mo", "Mo", "Ni", "Ni", "Ni", "Ni", "Ni", "Ni", "Ni", "Ni", "Mo", "Mo", "Ni", "Ni", "Ni", "Ni", "Ni", "Ni", "Ni", "Ni", "Mo", "Mo", "Ni", "Ni", "Ni", "Ni", "Ni", "Ni", "Ni", "Ni"], "cartesian_positions_angstrom": [[1.336, 6.94, -15.466], [-1.706, 9.812, -15.453], [-1.172, 6.512, -15.056], [1.88, 3.58, -15.05], [-3.598, 6.087, -14.598], [-0.546, 3.201, -14.566], [-3.028, 11.483, -14.242], [0.024, 8.58, -14.184], [0.532, 5.29, -13.847], [-2.514, 8.157, -13.766], [-1.914, 4.825, -13.38], [-4.938, 7.684, -13.379], [-4.369, 4.43, -12.968], [-1.316, 1.495, -12.962], [2.142, 4.053, -12.724], [-0.851, 6.884, -12.707], [-1.55, 4.264, -11.123], [-4.61, 7.39, -11.107], [-2.977, 8.656, -10.946], [-0.01, 2.95, -10.83], [-1.437, 10.026, -10.951], [-1.455, 7.4, -10.931], [-1.514, 1.658, -10.942], [1.44, 4.246, -10.904], [-3.012, 2.936, -10.802], [-4.566, 5.839, -10.047], [-1.516, 5.779, -9.994], [1.506, 5.852, -9.997], [-3.048, 5.864, -9.025], [0.006, 0.066, -9.02], [-3.033, 8.686, -9.008], [-0.011, 5.85, -8.987], [-0.014, 2.914, -8.926], [-3.011, 2.915, -8.906], [1.541, 2.924, -7.904], [-1.532, 8.727, -7.892], [-1.509, 2.923, -7.819], [-3.031, 11.551, -7.04], [-3.046, 5.754, -7.038], [0.002, 5.741, -7.024], [1.531, 4.533, -7.041], [-4.561, 4.534, -7.041], [-1.523, 4.548, -7.005], [-4.552, 7.156, -6.925], [-1.524, 7.153, -6.916], [1.524, 7.136, -6.901], [-3.043, 5.959, -5.076], [0.006, 0.15, -5.078], [0.002, 5.958, -5.074], [-3.038, 8.578, -4.931], [0.0, 2.77, -4.931], [0.0, 8.578, -4.931], [-1.519, 7.369, -4.864], [-4.557, 7.369, -4.864], [-1.519, 1.561, -4.864], [-3.038, 4.38, -4.054], [-3.038, 10.188, -4.054], [0.0, 4.38, -4.054], [-1.519, 4.423, -3.02], [-4.557, 4.423, -3.02], [1.519, 4.423, -3.02], [-1.519, 7.234, -2.931], [-4.557, 7.234, -2.931], [1.519, 7.234, -2.931], [0.0, 7.276, -1.897], [-3.038, 7.276, -1.897], [0.0, 1.469, -1.897], [-1.519, 4.288, -1.087], [-1.519, 10.096, -1.087], [1.519, 4.288, -1.087], [0.0, 3.079, -1.02], [-3.038, 3.079, -1.02], [-3.038, 8.886, -1.02], [0.0, 5.69, -0.913], [-3.038, 5.69, -0.913], [-3.038, 11.498, -0.913], [-1.519, 4.504, 0.913], [-4.557, 4.504, 0.913], [1.519, 4.504, 0.913], [-1.519, 7.116, 1.02], [-4.557, 7.116, 1.02], [1.519, 7.116, 1.02], [0.0, 5.907, 1.087], [-3.038, 5.907, 1.087], [0.0, 0.099, 1.087], [-1.519, 2.918, 1.897], [-1.519, 8.726, 1.897], [1.519, 2.918, 1.897], [0.0, 2.961, 2.931], [-3.038, 2.961, 2.931], [-3.038, 8.769, 2.931], [0.0, 5.772, 3.02], [-3.038, 5.772, 3.02], [-3.038, 11.58, 3.02], [1.519, 5.814, 4.054], [-1.519, 5.814, 4.054], [-4.557, 5.814, 4.054], [0.0, 2.826, 4.864], [0.0, 8.634, 4.864], [-3.038, 8.634, 4.864], [-4.557, 7.424, 4.931], [-1.519, 1.616, 4.931], [-1.519, 7.424, 4.931], [1.525, 4.235, 5.077], [-1.52, 4.236, 5.074], [-1.524, 10.044, 5.078], [-3.042, 3.059, 6.901], [0.008, 3.043, 6.915], [-3.043, 8.848, 6.925], [0.003, 5.647, 7.009], [-3.033, 11.467, 7.043], [-3.048, 5.662, 7.047], [-1.521, 4.454, 7.023], [1.526, 4.443, 7.038], [-4.565, 4.451, 7.039], [-0.012, 7.273, 7.822], [0.014, 1.469, 7.889], [-3.056, 7.272, 7.906], [1.493, 7.278, 8.902], [-1.504, 7.281, 8.931], [-1.505, 4.342, 8.987], [-4.563, 7.316, 9.004], [1.53, 4.33, 9.025], [-1.524, 10.126, 9.02], [-3.023, 4.34, 9.996], [-0.0, 4.413, 9.998], [-3.028, 10.162, 10.047], [1.494, 7.257, 10.796], [-2.964, 5.949, 10.898], [-0.062, 2.789, 10.931], [-0.0, 8.534, 10.941], [-0.078, 0.168, 10.951], [-1.508, 7.245, 10.842], [-4.616, 7.342, 10.943], [-2.992, 8.609, 11.105], [0.036, 5.93, 11.122], [-0.655, 3.307, 12.709], [-3.646, 6.136, 12.722], [-0.197, 8.698, 12.961], [2.852, 5.764, 12.968], [-2.648, 8.312, 13.379], [0.403, 5.366, 13.381], [1.004, 2.035, 13.767], [-2.042, 4.904, 13.85], [-1.535, 1.615, 14.191], [-4.562, 4.518, 14.242], [-0.964, 6.992, 14.571], [2.084, 4.104, 14.6], [-3.392, 6.611, 15.05], [-0.34, 3.68, 15.057], [-5.883, 6.184, 15.453], [-2.85, 3.251, 15.467], [-2.301, 8.648, 15.894], [0.731, 5.752, 15.879], [-4.752, 8.251, 16.308], [-1.72, 5.344, 16.309], [-1.166, 1.983, 16.756], [-4.204, 4.896, 16.752], [-0.598, 7.383, 17.151], [-3.633, 10.302, 17.145], [-0.039, 4.061, 17.592], [-3.077, 6.961, 17.595], [-2.517, 3.653, 18.006], [-5.554, 6.558, 18.007], [-1.954, 9.046, 18.403], [1.084, 6.137, 18.406], [-4.428, 8.598, 18.859], [-1.39, 5.69, 18.863], [-0.828, 2.371, 19.257], [-3.865, 5.276, 19.258], [-3.307, 10.673, 19.671], [-0.268, 7.774, 19.668], [0.289, 4.434, 20.12], [-2.745, 7.354, 20.114], [-2.179, 4.034, 20.513], [-5.218, 6.946, 20.51], [-1.624, 9.392, 20.957], [1.407, 6.484, 20.956], [-4.074, 8.984, 21.387], [-1.043, 6.089, 21.371]]}, "structure_relaxed_in_r2scan": {"lattice_angstrom": [[3.038, 5.808, 0.0], [-6.077, 5.808, 0.0], [-1.857, 4.531, 37.252]], "species": ["Mo", "Mo", "Ni", "Ni", "Ni", "Ni", "Ni", "Ni", "Ni", "Ni", "Mo", "Mo", "Ni", "Ni", "Ni", "Ni", "O", "O", "Ga", "Ga", "O", "O", "O", "O", "Ga", "Ga", "Ga", "Ga", "O", "O", "O", "O", "O", "O", "Ga", "Ga", "Ga", "Ga", "Ga", "Ga", "O", "O", "O", "O", "O", "O", "O", "O", "O", "O", "O", "O", "Ga", "Ga", "Ga", "Ga", "Ga", "Ga", "O", "O", "O", "O", "O", "O", "Ga", "Ga", "Ga", "Ga", "Ga", "Ga", "O", "O", "O", "O", "O", "O", "O", "O", "O", "O", "O", "O", "Ga", "Ga", "Ga", "Ga", "Ga", "Ga", "O", "O", "O", "O", "O", "O", "Ga", "Ga", "Ga", "Ga", "Ga", "Ga", "O", "O", "O", "O", "O", "O", "O", "O", "O", "O", "O", "O", "Ga", "Ga", "Ga", "Ga", "Ga", "Ga", "O", "O", "O", "O", "O", "O", "Ga", "Ga", "Ga", "Ga", "O", "O", "O", "O", "Ga", "Ga", "O", "O", "Ni", "Ni", "Ni", "Ni", "Mo", "Mo", "Ni", "Ni", "Ni", "Ni", "Ni", "Ni", "Ni", "Ni", "Mo", "Mo", "Ni", "Ni", "Ni", "Ni", "Ni", "Ni", "Ni", "Ni", "Mo", "Mo", "Ni", "Ni", "Ni", "Ni", "Ni", "Ni", "Ni", "Ni", "Mo", "Mo", "Ni", "Ni", "Ni", "Ni", "Ni", "Ni", "Ni", "Ni"], "cartesian_positions_angstrom": [[1.358, 6.964, -15.447], [-1.682, 9.824, -15.432], [-1.168, 6.544, -15.035], [1.89, 3.596, -15.021], [-3.577, 6.089, -14.581], [-0.525, 3.209, -14.544], [-3.025, 11.489, -14.219], [0.04, 8.591, -14.146], [0.543, 5.312, -13.826], [-2.511, 8.157, -13.715], [-1.901, 4.838, -13.363], [-4.928, 7.685, -13.358], [-4.377, 4.438, -12.974], [-1.299, 1.512, -12.937], [2.132, 4.072, -12.677], [-0.817, 6.903, -12.67], [-1.558, 4.274, -11.082], [-4.61, 7.376, -11.067], [-2.97, 8.63, -10.984], [-0.018, 2.948, -10.885], [-1.437, 10.027, -10.912], [-1.46, 7.381, -10.892], [-1.525, 1.66, -10.886], [1.407, 4.257, -10.875], [-3.015, 2.942, -10.85], [-4.571, 5.833, -10.029], [-1.52, 5.772, -9.966], [1.496, 5.852, -9.979], [-3.054, 5.859, -8.981], [-0.001, 0.051, -8.984], [-3.034, 8.684, -8.985], [-0.016, 5.847, -8.939], [-0.016, 2.915, -8.924], [-3.016, 2.921, -8.9], [1.533, 2.924, -7.921], [-1.53, 8.727, -7.906], [-1.51, 2.918, -7.844], [-3.034, 11.542, -7.044], [-3.047, 5.742, -7.041], [-0.001, 5.728, -7.02], [1.527, 4.517, -6.99], [-4.564, 4.521, -6.99], [-1.526, 4.529, -6.959], [-4.556, 7.156, -6.888], [-1.526, 7.155, -6.877], [1.523, 7.139, -6.866], [-3.044, 5.965, -5.042], [0.003, 0.156, -5.043], [0.0, 5.965, -5.038], [-3.038, 8.578, -4.931], [0.0, 2.77, -4.931], [0.0, 8.578, -4.931], [-1.519, 7.369, -4.864], [-4.557, 7.369, -4.864], [-1.519, 1.561, -4.864], [-3.038, 4.38, -4.054], [-3.038, 10.188, -4.054], [0.0, 4.38, -4.054], [-1.519, 4.423, -3.02], [-4.557, 4.423, -3.02], [1.519, 4.423, -3.02], [-1.519, 7.234, -2.931], [-4.557, 7.234, -2.931], [1.519, 7.234, -2.931], [0.0, 7.276, -1.897], [-3.038, 7.276, -1.897], [0.0, 1.469, -1.897], [-1.519, 4.288, -1.087], [-1.519, 10.096, -1.087], [1.519, 4.288, -1.087], [0.0, 3.079, -1.02], [-3.038, 3.079, -1.02], [-3.038, 8.886, -1.02], [0.0, 5.69, -0.913], [-3.038, 5.69, -0.913], [-3.038, 11.498, -0.913], [-1.519, 4.504, 0.913], [-4.557, 4.504, 0.913], [1.519, 4.504, 0.913], [-1.519, 7.116, 1.02], [-4.557, 7.116, 1.02], [1.519, 7.116, 1.02], [0.0, 5.907, 1.087], [-3.038, 5.907, 1.087], [0.0, 0.099, 1.087], [-1.519, 2.918, 1.897], [-1.519, 8.726, 1.897], [1.519, 2.918, 1.897], [0.0, 2.961, 2.931], [-3.038, 2.961, 2.931], [-3.038, 8.769, 2.931], [0.0, 5.772, 3.02], [-3.038, 5.772, 3.02], [-3.038, 11.58, 3.02], [1.519, 5.814, 4.054], [-1.519, 5.814, 4.054], [-4.557, 5.814, 4.054], [0.0, 2.826, 4.864], [0.0, 8.634, 4.864], [-3.038, 8.634, 4.864], [-4.557, 7.424, 4.931], [-1.519, 1.616, 4.931], [-1.519, 7.424, 4.931], [1.525, 4.229, 5.042], [-1.519, 4.23, 5.039], [-1.522, 10.038, 5.043], [-3.041, 3.057, 6.866], [0.008, 3.041, 6.877], [-3.038, 8.847, 6.889], [0.008, 5.667, 6.958], [-3.03, 11.483, 6.989], [-3.045, 5.678, 6.991], [-1.517, 4.468, 7.021], [1.529, 4.453, 7.041], [-4.56, 4.461, 7.045], [-0.007, 7.277, 7.845], [0.014, 1.468, 7.905], [-3.049, 7.272, 7.923], [1.5, 7.277, 8.898], [-1.5, 7.282, 8.927], [-1.5, 4.349, 8.94], [-4.559, 7.322, 8.985], [1.537, 4.338, 8.982], [-1.516, 10.145, 8.985], [-3.013, 4.344, 9.979], [0.004, 4.424, 9.968], [-3.023, 10.171, 10.03], [1.501, 7.254, 10.846], [-2.926, 5.94, 10.874], [-0.055, 2.813, 10.894], [0.012, 8.537, 10.888], [-0.077, 0.17, 10.915], [-1.497, 7.248, 10.891], [-4.619, 7.372, 10.985], [-2.984, 8.629, 11.068], [0.046, 5.923, 11.084], [-0.691, 3.294, 12.673], [-3.639, 6.125, 12.681], [-0.208, 8.684, 12.938], [2.87, 5.76, 12.977], [-2.654, 8.32, 13.361], [0.395, 5.359, 13.366], [1.005, 2.042, 13.718], [-2.049, 4.885, 13.828], [-1.544, 1.606, 14.151], [-4.557, 4.516, 14.221], [-0.98, 6.988, 14.547], [2.072, 4.11, 14.584], [-3.394, 6.602, 15.023], [-0.335, 3.655, 15.039], [-5.898, 6.182, 15.435], [-2.861, 3.235, 15.45], [-2.3, 8.643, 15.866], [0.724, 5.748, 15.853], [-4.754, 8.24, 16.288], [-1.727, 5.334, 16.284], [-1.167, 1.991, 16.744], [-4.205, 4.908, 16.733], [-0.604, 7.376, 17.152], [-3.637, 10.301, 17.143], [-0.042, 4.061, 17.585], [-3.078, 6.963, 17.589], [-2.527, 3.65, 17.986], [-5.563, 6.555, 17.99], [-1.955, 9.046, 18.394], [1.077, 6.132, 18.402], [-4.434, 8.599, 18.854], [-1.402, 5.686, 18.863], [-0.832, 2.368, 19.266], [-3.868, 5.273, 19.27], [-3.316, 10.67, 19.67], [-0.28, 7.769, 19.667], [0.28, 4.43, 20.113], [-2.753, 7.355, 20.104], [-2.19, 4.016, 20.522], [-5.228, 6.933, 20.513], [-1.631, 9.397, 20.972], [1.396, 6.491, 20.968], [-4.083, 8.982, 21.403], [-1.059, 6.087, 21.389]]}}, {"contact_face": "(121)", "contact_strains_percent": [0.9, -4.7], "area_angstrom2": 52.9, "formula": "Ga48Mo14Ni56O72", "electron_barrier_eV": 0.52, "hole_barrier_eV": 3.67, "interface_energy_J_per_m2": 2.29, "k_mesh": [4, 4, 1], "largest_force_eV_per_angstrom": 0.083, "relaxation_settled": true, "thickest_mixed_layer_angstrom": 0.0, "contact_atoms": 70, "contact_atoms_over_3.6_angstrom_from_the_semiconductors": 50, "structure_from_the_learned_potential": {"lattice_angstrom": [[3.038, 5.808, 0.0], [-6.077, 5.808, 0.0], [-2.364, 0.783, 38.899]], "species": ["Ni", "Ni", "Ni", "Ni", "Mo", "Mo", "Ni", "Ni", "Ni", "Ni", "Ni", "Ni", "Ni", "Ni", "Ni", "Ni", "Mo", "Mo", "Ni", "Ni", "O", "O", "Ga", "O", "O", "O", "Ga", "O", "Ga", "Ga", "Ga", "Ga", "O", "O", "O", "O", "O", "O", "Ga", "Ga", "Ga", "Ga", "Ga", "Ga", "O", "O", "O", "O", "O", "O", "O", "O", "O", "O", "O", "O", "Ga", "Ga", "Ga", "Ga", "Ga", "Ga", "O", "O", "O", "O", "O", "O", "Ga", "Ga", "Ga", "Ga", "Ga", "Ga", "O", "O", "O", "O", "O", "O", "O", "O", "O", "O", "O", "O", "Ga", "Ga", "Ga", "Ga", "Ga", "Ga", "O", "O", "O", "O", "O", "O", "Ga", "Ga", "Ga", "Ga", "Ga", "Ga", "O", "O", "O", "O", "O", "O", "O", "O", "O", "O", "O", "O", "Ga", "Ga", "Ga", "Ga", "Ga", "Ga", "O", "O", "O", "O", "O", "O", "Ga", "Ga", "Ga", "Ga", "O", "Ga", "O", "O", "O", "Ga", "O", "O", "Ni", "Ni", "Mo", "Mo", "Ni", "Ni", "Ni", "Ni", "Ni", "Ni", "Ni", "Ni", "Ni", "Ni", "Mo", "Mo", "Ni", "Ni", "Ni", "Ni", "Ni", "Ni", "Ni", "Ni", "Mo", "Mo", "Ni", "Ni", "Ni", "Ni", "Ni", "Ni", "Ni", "Ni", "Mo", "Mo", "Ni", "Ni", "Ni", "Ni", "Ni", "Ni", "Ni", "Ni", "Mo", "Mo", "Ni", "Ni", "Ni", "Ni"], "cartesian_positions_angstrom": [[-1.428, 8.317, -15.33], [-1.99, 1.951, -15.343], [1.622, 5.425, -15.317], [-5.032, 4.846, -15.329], [-2.61, 4.302, -15.301], [0.428, 1.381, -15.29], [-3.847, 8.932, -15.276], [-0.793, 6.029, -15.225], [-0.191, 3.724, -15.245], [-3.224, 6.638, -15.212], [-0.017, 8.678, -13.378], [0.018, 0.004, -13.337], [0.622, 6.394, -13.311], [-2.46, 9.28, -13.325], [-3.698, 5.186, -13.246], [-0.667, 2.298, -13.237], [1.225, 4.112, -13.23], [-1.801, 6.996, -13.156], [-4.281, 7.531, -13.054], [-1.248, 4.632, -13.044], [-1.588, 7.325, -11.052], [1.46, 4.236, -11.034], [-3.015, 2.982, -10.95], [-1.454, 4.268, -10.989], [-4.534, 7.43, -10.974], [-1.508, 1.636, -10.985], [-3.021, 8.765, -10.87], [-1.508, 10.043, -10.89], [-0.008, 2.87, -10.785], [1.51, 5.846, -10.046], [-4.554, 5.84, -9.987], [-1.515, 5.813, -9.961], [-0.023, 0.051, -9.01], [0.02, 5.853, -8.991], [-3.032, 2.885, -8.989], [-3.036, 5.874, -8.971], [-3.048, 8.713, -8.949], [0.01, 2.904, -8.893], [-1.507, 8.73, -7.907], [-1.541, 2.911, -7.873], [1.536, 2.924, -7.84], [-3.04, 11.55, -7.036], [0.001, 5.741, -7.028], [-3.038, 5.74, -7.024], [-4.558, 4.529, -7.031], [-1.522, 4.531, -7.024], [1.525, 4.534, -6.988], [-1.512, 7.155, -6.913], [1.515, 7.145, -6.898], [-4.556, 7.142, -6.896], [-3.034, 5.959, -5.068], [0.004, 0.151, -5.068], [-0.005, 5.959, -5.066], [-3.038, 8.578, -4.931], [0.0, 2.77, -4.931], [0.0, 8.578, -4.931], [-1.519, 7.369, -4.864], [-4.557, 7.369, -4.864], [-1.519, 1.561, -4.864], [-3.038, 4.38, -4.054], [-3.038, 10.188, -4.054], [0.0, 4.38, -4.054], [-1.519, 4.423, -3.02], [-4.557, 4.423, -3.02], [1.519, 4.423, -3.02], [-1.519, 7.234, -2.931], [-4.557, 7.234, -2.931], [1.519, 7.234, -2.931], [0.0, 7.276, -1.897], [-3.038, 7.276, -1.897], [0.0, 1.469, -1.897], [-1.519, 4.288, -1.087], [-1.519, 10.096, -1.087], [1.519, 4.288, -1.087], [0.0, 3.079, -1.02], [-3.038, 3.079, -1.02], [-3.038, 8.886, -1.02], [0.0, 5.69, -0.913], [-3.038, 5.69, -0.913], [-3.038, 11.498, -0.913], [-1.519, 4.504, 0.913], [-4.557, 4.504, 0.913], [1.519, 4.504, 0.913], [-1.519, 7.116, 1.02], [-4.557, 7.116, 1.02], [1.519, 7.116, 1.02], [0.0, 5.907, 1.087], [-3.038, 5.907, 1.087], [0.0, 0.099, 1.087], [-1.519, 2.918, 1.897], [-1.519, 8.726, 1.897], [1.519, 2.918, 1.897], [0.0, 2.961, 2.931], [-3.038, 2.961, 2.931], [-3.038, 8.769, 2.931], [0.0, 5.772, 3.02], [-3.038, 5.772, 3.02], [-3.038, 11.58, 3.02], [1.519, 5.814, 4.054], [-1.519, 5.814, 4.054], [-4.557, 5.814, 4.054], [0.0, 2.826, 4.864], [0.0, 8.634, 4.864], [-3.038, 8.634, 4.864], [-4.557, 7.424, 4.931], [-1.519, 1.616, 4.931], [-1.519, 7.424, 4.931], [1.516, 4.236, 5.069], [-1.522, 4.236, 5.069], [-1.513, 10.044, 5.068], [-0.001, 3.052, 6.896], [-3.033, 8.857, 6.898], [-3.045, 3.039, 6.913], [-3.044, 11.468, 6.99], [-3.035, 5.662, 7.026], [0.001, 5.664, 7.034], [-1.52, 4.455, 7.024], [-4.56, 4.454, 7.03], [1.52, 4.452, 7.037], [-0.017, 1.463, 7.841], [-3.016, 7.284, 7.872], [-0.011, 7.272, 7.906], [-4.568, 7.289, 8.89], [-1.51, 1.48, 8.949], [-1.519, 4.318, 8.972], [-1.524, 7.308, 8.987], [-1.537, 10.146, 8.993], [1.545, 4.334, 9.011], [-3.04, 4.379, 9.963], [-0.001, 4.353, 9.988], [-3.026, 10.155, 10.052], [-4.551, 7.322, 10.781], [-0.013, 5.958, 10.891], [1.5, 7.235, 10.872], [-3.05, 8.551, 10.98], [-0.022, 2.762, 10.972], [-3.103, 5.925, 10.988], [-1.544, 7.212, 10.946], [0.06, 0.151, 11.033], [0.068, 8.673, 11.054], [-3.306, 5.569, 13.041], [-0.273, 2.671, 13.052], [-2.749, 3.207, 13.158], [-5.776, 6.09, 13.23], [-3.884, 7.907, 13.232], [-0.854, 5.017, 13.242], [-2.131, 9.617, 13.311], [0.948, 6.73, 13.328], [1.507, 4.39, 13.331], [-1.496, 7.33, 13.375], [-1.323, 3.563, 15.21], [-4.356, 6.477, 15.242], [-3.756, 4.172, 15.227], [-0.702, 1.268, 15.278], [1.099, 3.008, 15.289], [-1.939, 5.896, 15.3], [0.483, 5.354, 15.327], [-3.133, 10.583, 15.316], [-2.559, 8.249, 15.339], [-0.084, 7.692, 15.329], [-4.81, 5.139, 17.344], [-1.769, 2.237, 17.354], [-2.383, 4.536, 17.345], [0.662, 1.636, 17.364], [-1.174, 8.616, 17.381], [1.864, 5.708, 17.385], [-3.01, 6.862, 17.374], [0.021, 3.957, 17.361], [-0.57, 6.278, 17.387], [-3.614, 9.18, 17.39], [-4.066, 7.825, 19.437], [-1.03, 4.922, 19.428], [-1.622, 7.235, 19.446], [1.413, 4.33, 19.444], [-3.457, 5.491, 19.45], [-0.419, 2.587, 19.449], [-2.254, 9.556, 19.452], [0.789, 6.653, 19.454], [-2.847, 3.158, 19.462], [-5.882, 6.062, 19.471], [-3.304, 10.514, 21.51], [-0.26, 7.612, 21.507], [-3.903, 4.122, 21.524], [-0.858, 1.218, 21.536], [-2.702, 8.175, 21.517], [0.336, 5.274, 21.513], [-4.53, 6.448, 21.554], [-1.499, 3.54, 21.535], [-2.103, 5.845, 21.554], [0.932, 2.939, 21.544]]}, "structure_relaxed_in_r2scan": {"lattice_angstrom": [[3.038, 5.808, 0.0], [-6.077, 5.808, 0.0], [-2.541, 0.666, 38.926]], "species": ["Ni", "Ni", "Ni", "Ni", "Mo", "Mo", "Ni", "Ni", "Ni", "Ni", "Ni", "Ni", "Ni", "Ni", "Ni", "Ni", "Mo", "Mo", "Ni", "Ni", "O", "O", "Ga", "O", "O", "O", "Ga", "O", "Ga", "Ga", "Ga", "Ga", "O", "O", "O", "O", "O", "O", "Ga", "Ga", "Ga", "Ga", "Ga", "Ga", "O", "O", "O", "O", "O", "O", "O", "O", "O", "O", "O", "O", "Ga", "Ga", "Ga", "Ga", "Ga", "Ga", "O", "O", "O", "O", "O", "O", "Ga", "Ga", "Ga", "Ga", "Ga", "Ga", "O", "O", "O", "O", "O", "O", "O", "O", "O", "O", "O", "O", "Ga", "Ga", "Ga", "Ga", "Ga", "Ga", "O", "O", "O", "O", "O", "O", "Ga", "Ga", "Ga", "Ga", "Ga", "Ga", "O", "O", "O", "O", "O", "O", "O", "O", "O", "O", "O", "O", "Ga", "Ga", "Ga", "Ga", "Ga", "Ga", "O", "O", "O", "O", "O", "O", "Ga", "Ga", "Ga", "Ga", "O", "Ga", "O", "O", "O", "Ga", "O", "O", "Ni", "Ni", "Mo", "Mo", "Ni", "Ni", "Ni", "Ni", "Ni", "Ni", "Ni", "Ni", "Ni", "Ni", "Mo", "Mo", "Ni", "Ni", "Ni", "Ni", "Ni", "Ni", "Ni", "Ni", "Mo", "Mo", "Ni", "Ni", "Ni", "Ni", "Ni", "Ni", "Ni", "Ni", "Mo", "Mo", "Ni", "Ni", "Ni", "Ni", "Ni", "Ni", "Ni", "Ni", "Mo", "Mo", "Ni", "Ni", "Ni", "Ni"], "cartesian_positions_angstrom": [[-1.342, 8.392, -15.344], [-1.902, 2.027, -15.35], [1.709, 5.508, -15.319], [-4.933, 4.912, -15.346], [-2.514, 4.376, -15.323], [0.526, 1.466, -15.327], [-3.755, 9.0, -15.265], [-0.686, 6.103, -15.165], [-0.091, 3.812, -15.286], [-3.126, 6.704, -15.195], [0.051, 8.736, -13.39], [0.099, 0.095, -13.37], [0.758, 6.499, -13.225], [-2.405, 9.364, -13.312], [-3.627, 5.236, -13.292], [-0.581, 2.408, -13.316], [1.26, 4.17, -13.239], [-1.746, 7.078, -13.157], [-4.228, 7.58, -13.044], [-1.207, 4.709, -13.041], [-1.6, 7.313, -11.019], [1.458, 4.238, -11.006], [-3.04, 2.965, -10.95], [-1.464, 4.248, -10.977], [-4.543, 7.411, -10.926], [-1.58, 1.596, -10.918], [-3.047, 8.758, -10.87], [-1.539, 10.015, -10.838], [-0.04, 2.822, -10.844], [1.485, 5.818, -9.993], [-4.568, 5.819, -9.962], [-1.531, 5.788, -9.955], [-0.034, 0.038, -8.966], [-0.015, 5.832, -8.945], [-3.051, 2.887, -8.949], [-3.045, 5.85, -8.941], [-3.063, 8.7, -8.917], [-0.008, 2.894, -8.906], [-1.526, 8.728, -7.894], [-1.546, 2.907, -7.882], [1.508, 2.916, -7.855], [-3.052, 11.537, -7.028], [-0.014, 5.727, -7.017], [-3.047, 5.726, -7.017], [-4.571, 4.518, -6.98], [-1.533, 4.51, -6.972], [1.507, 4.517, -6.958], [-1.524, 7.149, -6.876], [1.509, 7.142, -6.871], [-4.568, 7.139, -6.87], [-3.042, 5.964, -5.04], [-0.005, 0.156, -5.04], [-0.008, 5.964, -5.038], [-3.038, 8.578, -4.931], [0.0, 2.77, -4.931], [0.0, 8.578, -4.931], [-1.519, 7.369, -4.864], [-4.557, 7.369, -4.864], [-1.519, 1.561, -4.864], [-3.038, 4.38, -4.054], [-3.038, 10.188, -4.054], [0.0, 4.38, -4.054], [-1.519, 4.423, -3.02], [-4.557, 4.423, -3.02], [1.519, 4.423, -3.02], [-1.519, 7.234, -2.931], [-4.557, 7.234, -2.931], [1.519, 7.234, -2.931], [0.0, 7.276, -1.897], [-3.038, 7.276, -1.897], [0.0, 1.469, -1.897], [-1.519, 4.288, -1.087], [-1.519, 10.096, -1.087], [1.519, 4.288, -1.087], [0.0, 3.079, -1.02], [-3.038, 3.079, -1.02], [-3.038, 8.886, -1.02], [0.0, 5.69, -0.913], [-3.038, 5.69, -0.913], [-3.038, 11.498, -0.913], [-1.519, 4.504, 0.913], [-4.557, 4.504, 0.913], [1.519, 4.504, 0.913], [-1.519, 7.116, 1.02], [-4.557, 7.116, 1.02], [1.519, 7.116, 1.02], [0.0, 5.907, 1.087], [-3.038, 5.907, 1.087], [0.0, 0.099, 1.087], [-1.519, 2.918, 1.897], [-1.519, 8.726, 1.897], [1.519, 2.918, 1.897], [0.0, 2.961, 2.931], [-3.038, 2.961, 2.931], [-3.038, 8.769, 2.931], [0.0, 5.772, 3.02], [-3.038, 5.772, 3.02], [-3.038, 11.58, 3.02], [1.519, 5.814, 4.054], [-1.519, 5.814, 4.054], [-4.557, 5.814, 4.054], [0.0, 2.826, 4.864], [0.0, 8.634, 4.864], [-3.038, 8.634, 4.864], [-4.557, 7.424, 4.931], [-1.519, 1.616, 4.931], [-1.519, 7.424, 4.931], [1.525, 4.23, 5.039], [-1.514, 4.23, 5.039], [-1.509, 10.038, 5.038], [0.014, 3.057, 6.869], [-3.023, 8.864, 6.87], [-3.029, 3.047, 6.876], [-3.023, 11.486, 6.956], [-3.018, 5.685, 6.971], [0.02, 5.678, 6.98], [-1.505, 4.47, 7.016], [-4.539, 4.469, 7.017], [1.538, 4.466, 7.028], [0.012, 1.471, 7.852], [-3.003, 7.289, 7.878], [0.015, 7.276, 7.895], [-4.545, 7.299, 8.895], [-1.488, 1.496, 8.922], [-1.505, 4.347, 8.939], [-1.499, 7.309, 8.946], [-1.498, 10.174, 8.946], [1.562, 4.356, 8.967], [-3.018, 4.411, 9.953], [0.018, 4.381, 9.96], [-2.996, 10.187, 9.999], [-4.509, 7.373, 10.824], [0.023, 5.992, 10.838], [1.535, 7.249, 10.881], [-2.978, 8.588, 10.898], [-0.001, 2.788, 10.926], [-3.082, 5.951, 10.974], [-1.51, 7.237, 10.947], [0.08, 0.156, 11.008], [0.092, 8.7, 11.024], [-3.301, 5.529, 13.044], [-0.275, 2.658, 13.04], [-2.76, 3.16, 13.16], [-5.77, 6.069, 13.244], [-3.917, 7.841, 13.302], [-0.874, 5.006, 13.284], [-2.212, 9.556, 13.272], [0.941, 6.689, 13.327], [1.477, 4.34, 13.371], [-1.52, 7.309, 13.389], [-1.365, 3.54, 15.192], [-4.4, 6.433, 15.28], [-3.799, 4.143, 15.186], [-0.736, 1.245, 15.272], [1.059, 2.969, 15.325], [-1.977, 5.868, 15.326], [0.44, 5.331, 15.348], [-3.165, 10.547, 15.33], [-2.594, 8.216, 15.354], [-0.115, 7.661, 15.345], [-4.857, 5.098, 17.363], [-1.812, 2.204, 17.366], [-2.443, 4.492, 17.348], [0.609, 1.593, 17.387], [-1.224, 8.586, 17.403], [1.818, 5.678, 17.4], [-3.051, 6.833, 17.385], [-0.023, 3.931, 17.367], [-0.62, 6.247, 17.396], [-3.666, 9.146, 17.404], [-4.125, 7.788, 19.458], [-1.088, 4.89, 19.442], [-1.676, 7.2, 19.471], [1.357, 4.295, 19.472], [-3.512, 5.459, 19.465], [-0.474, 2.555, 19.464], [-2.311, 9.526, 19.459], [0.732, 6.623, 19.459], [-2.9, 3.129, 19.472], [-5.936, 6.028, 19.488], [-3.368, 10.477, 21.533], [-0.323, 7.577, 21.525], [-3.976, 4.082, 21.544], [-0.926, 1.177, 21.562], [-2.766, 8.138, 21.528], [0.269, 5.238, 21.532], [-4.581, 6.424, 21.585], [-1.558, 3.515, 21.543], [-2.168, 5.82, 21.568], [0.861, 2.905, 21.562]]}}, {"contact_face": "(121)", "contact_strains_percent": [0.9, -4.7], "area_angstrom2": 52.9, "formula": "Ga48Mo14Ni56O72", "electron_barrier_eV": 0.53, "hole_barrier_eV": 3.66, "interface_energy_J_per_m2": 2.29, "k_mesh": [4, 4, 1], "largest_force_eV_per_angstrom": 0.076, "relaxation_settled": true, "thickest_mixed_layer_angstrom": 0.0, "contact_atoms": 70, "contact_atoms_over_3.6_angstrom_from_the_semiconductors": 50, "structure_from_the_learned_potential": {"lattice_angstrom": [[3.038, 5.808, 0.0], [-6.077, 5.808, 0.0], [2.371, 2.097, 38.9]], "species": ["Ni", "Ni", "Ni", "Ni", "Mo", "Mo", "Ni", "Ni", "Ni", "Ni", "Ni", "Ni", "Ni", "Ni", "Ni", "Ni", "Mo", "Mo", "Ni", "Ni", "O", "O", "O", "Ga", "O", "Ga", "O", "O", "Ga", "Ga", "Ga", "Ga", "O", "O", "O", "O", "O", "O", "Ga", "Ga", "Ga", "Ga", "Ga", "Ga", "O", "O", "O", "O", "O", "O", "O", "O", "O", "O", "O", "O", "Ga", "Ga", "Ga", "Ga", "Ga", "Ga", "O", "O", "O", "O", "O", "O", "Ga", "Ga", "Ga", "Ga", "Ga", "Ga", "O", "O", "O", "O", "O", "O", "O", "O", "O", "O", "O", "O", "Ga", "Ga", "Ga", "Ga", "Ga", "Ga", "O", "O", "O", "O", "O", "O", "Ga", "Ga", "Ga", "Ga", "Ga", "Ga", "O", "O", "O", "O", "O", "O", "O", "O", "O", "O", "O", "O", "Ga", "Ga", "Ga", "Ga", "Ga", "Ga", "O", "O", "O", "O", "O", "O", "Ga", "Ga", "Ga", "Ga", "O", "O", "Ga", "O", "Ga", "O", "O", "O", "Ni", "Ni", "Mo", "Mo", "Ni", "Ni", "Ni", "Ni", "Ni", "Ni", "Ni", "Ni", "Ni", "Ni", "Mo", "Mo", "Ni", "Ni", "Ni", "Ni", "Ni", "Ni", "Ni", "Ni", "Mo", "Mo", "Ni", "Ni", "Ni", "Ni", "Ni", "Ni", "Ni", "Ni", "Mo", "Mo", "Ni", "Ni", "Ni", "Ni", "Ni", "Ni", "Ni", "Ni", "Mo", "Mo", "Ni", "Ni", "Ni", "Ni"], "cartesian_positions_angstrom": [[-1.612, 9.148, -15.329], [1.988, 3.898, -15.343], [1.414, 6.231, -15.316], [-1.047, 6.81, -15.326], [-3.468, 7.355, -15.301], [-0.431, 4.465, -15.291], [-2.233, 2.724, -15.276], [0.19, 2.123, -15.253], [-5.286, 5.629, -15.223], [-2.854, 5.021, -15.209], [-3.024, 8.79, -13.377], [-0.021, 5.839, -13.334], [-0.58, 8.185, -13.327], [2.41, 5.261, -13.309], [-2.381, 6.47, -13.24], [0.66, 3.546, -13.244], [-1.224, 1.737, -13.232], [-4.276, 4.66, -13.156], [-1.799, 4.123, -13.05], [-4.835, 7.021, -13.047], [-1.46, 1.612, -11.048], [-4.487, 4.328, -11.04], [-4.625, 7.384, -11.016], [-3.066, 8.676, -10.95], [-1.541, 4.225, -10.948], [-3.056, 2.889, -10.872], [-1.53, 7.414, -10.933], [1.514, 4.21, -10.938], [0.008, 2.98, -10.787], [1.534, 5.822, -10.037], [-1.518, 5.826, -9.989], [-4.556, 5.85, -9.965], [0.023, 5.861, -9.008], [-0.011, 0.055, -8.99], [-3.042, 8.716, -8.989], [-3.035, 5.861, -8.973], [-3.033, 2.898, -8.951], [-0.009, 2.89, -8.894], [-1.532, 8.719, -7.903], [1.541, 2.926, -7.873], [-1.536, 2.92, -7.845], [0.004, 5.744, -7.035], [-3.038, 11.546, -7.029], [-3.042, 5.74, -7.023], [-4.561, 4.523, -7.029], [1.524, 4.532, -7.004], [-1.518, 4.539, -7.008], [-1.517, 7.151, -6.91], [-4.551, 7.148, -6.905], [1.514, 7.143, -6.893], [-3.04, 5.959, -5.066], [0.006, 0.151, -5.068], [-0.003, 5.959, -5.067], [-3.038, 8.578, -4.931], [0.0, 2.77, -4.931], [0.0, 8.578, -4.931], [-1.519, 7.369, -4.864], [-4.557, 7.369, -4.864], [-1.519, 1.561, -4.864], [-3.038, 4.38, -4.054], [-3.038, 10.188, -4.054], [0.0, 4.38, -4.054], [-1.519, 4.423, -3.02], [-4.557, 4.423, -3.02], [1.519, 4.423, -3.02], [-1.519, 7.234, -2.931], [-4.557, 7.234, -2.931], [1.519, 7.234, -2.931], [0.0, 7.276, -1.897], [-3.038, 7.276, -1.897], [0.0, 1.469, -1.897], [-1.519, 4.288, -1.087], [-1.519, 10.096, -1.087], [1.519, 4.288, -1.087], [0.0, 3.079, -1.02], [-3.038, 3.079, -1.02], [-3.038, 8.886, -1.02], [0.0, 5.69, -0.913], [-3.038, 5.69, -0.913], [-3.038, 11.498, -0.913], [-1.519, 4.504, 0.913], [-4.557, 4.504, 0.913], [1.519, 4.504, 0.913], [-1.519, 7.116, 1.02], [-4.557, 7.116, 1.02], [1.519, 7.116, 1.02], [0.0, 5.907, 1.087], [-3.038, 5.907, 1.087], [0.0, 0.099, 1.087], [-1.519, 2.918, 1.897], [-1.519, 8.726, 1.897], [1.519, 2.918, 1.897], [0.0, 2.961, 2.931], [-3.038, 2.961, 2.931], [-3.038, 8.769, 2.931], [0.0, 5.772, 3.02], [-3.038, 5.772, 3.02], [-3.038, 11.58, 3.02], [1.519, 5.814, 4.054], [-1.519, 5.814, 4.054], [-4.557, 5.814, 4.054], [0.0, 2.826, 4.864], [0.0, 8.634, 4.864], [-3.038, 8.634, 4.864], [-4.557, 7.424, 4.931], [-1.519, 1.616, 4.931], [-1.519, 7.424, 4.931], [1.522, 4.236, 5.068], [-1.515, 4.236, 5.068], [-1.524, 10.044, 5.069], [-3.032, 3.051, 6.892], [-3.044, 8.854, 6.905], [-0.001, 3.043, 6.91], [-0.001, 5.654, 7.01], [-3.043, 5.661, 7.005], [-3.035, 11.478, 7.032], [1.521, 4.454, 7.024], [-4.559, 4.457, 7.029], [-1.524, 4.45, 7.036], [0.017, 7.275, 7.844], [-3.059, 7.268, 7.871], [0.014, 1.476, 7.903], [-1.51, 7.304, 8.892], [1.513, 7.297, 8.949], [1.518, 4.332, 8.975], [-4.552, 7.284, 8.986], [-1.506, 10.137, 8.991], [-1.539, 4.332, 9.01], [-3.037, 10.152, 9.968], [0.003, 4.367, 9.994], [-3.05, 4.374, 10.039], [-1.528, 7.216, 10.783], [-3.03, 5.986, 10.939], [0.011, 2.775, 10.929], [-1.502, 1.495, 10.871], [0.023, 5.97, 10.948], [-4.533, 7.324, 10.947], [-2.972, 8.615, 11.014], [2.971, 5.867, 11.038], [-0.06, 8.58, 11.046], [-2.767, 8.977, 13.046], [0.276, 6.067, 13.049], [2.756, 5.53, 13.155], [-0.296, 8.456, 13.23], [-2.186, 6.642, 13.241], [0.855, 3.72, 13.24], [-0.942, 2.008, 13.324], [-3.938, 4.93, 13.316], [-1.503, 4.352, 13.332], [-4.573, 7.212, 13.376], [1.33, 5.172, 15.206], [-2.316, 10.372, 15.228], [-1.713, 8.07, 15.248], [0.71, 7.469, 15.275], [-1.092, 5.728, 15.29], [-4.132, 8.647, 15.302], [-0.477, 3.383, 15.326], [-2.936, 3.962, 15.319], [-3.511, 6.296, 15.343], [0.09, 1.046, 15.328], [1.774, 6.498, 17.352], [-1.26, 9.405, 17.345], [-0.655, 7.1, 17.365], [-3.687, 10.007, 17.347], [-1.859, 3.026, 17.386], [-4.898, 5.926, 17.382], [-0.014, 4.778, 17.361], [-3.06, 7.681, 17.376], [-2.455, 5.363, 17.392], [0.576, 2.457, 17.388], [1.035, 3.81, 19.427], [-2.005, 6.716, 19.437], [-1.407, 4.403, 19.446], [-4.449, 7.306, 19.448], [0.424, 6.145, 19.449], [-2.615, 9.049, 19.45], [-0.783, 2.079, 19.454], [-3.817, 4.984, 19.452], [-0.188, 8.479, 19.472], [2.852, 5.574, 19.462], [0.264, 1.119, 21.508], [-2.767, 4.025, 21.511], [0.863, 7.513, 21.538], [-2.168, 10.418, 21.524], [-0.332, 3.456, 21.514], [-3.37, 6.363, 21.518], [1.504, 5.19, 21.534], [-1.541, 8.092, 21.555], [-0.927, 5.792, 21.545], [-3.969, 8.693, 21.553]]}, "structure_relaxed_in_r2scan": {"lattice_angstrom": [[3.038, 5.808, 0.0], [-6.077, 5.808, 0.0], [2.539, 2.214, 38.93]], "species": ["Ni", "Ni", "Ni", "Ni", "Mo", "Mo", "Ni", "Ni", "Ni", "Ni", "Ni", "Ni", "Ni", "Ni", "Ni", "Ni", "Mo", "Mo", "Ni", "Ni", "O", "O", "O", "Ga", "O", "Ga", "O", "O", "Ga", "Ga", "Ga", "Ga", "O", "O", "O", "O", "O", "O", "Ga", "Ga", "Ga", "Ga", "Ga", "Ga", "O", "O", "O", "O", "O", "O", "O", "O", "O", "O", "O", "O", "Ga", "Ga", "Ga", "Ga", "Ga", "Ga", "O", "O", "O", "O", "O", "O", "Ga", "Ga", "Ga", "Ga", "Ga", "Ga", "O", "O", "O", "O", "O", "O", "O", "O", "O", "O", "O", "O", "Ga", "Ga", "Ga", "Ga", "Ga", "Ga", "O", "O", "O", "O", "O", "O", "Ga", "Ga", "Ga", "Ga", "Ga", "Ga", "O", "O", "O", "O", "O", "O", "O", "O", "O", "O", "O", "O", "Ga", "Ga", "Ga", "Ga", "Ga", "Ga", "O", "O", "O", "O", "O", "O", "Ga", "Ga", "Ga", "Ga", "O", "O", "Ga", "O", "Ga", "O", "O", "O", "Ni", "Ni", "Mo", "Mo", "Ni", "Ni", "Ni", "Ni", "Ni", "Ni", "Ni", "Ni", "Ni", "Ni", "Mo", "Mo", "Ni", "Ni", "Ni", "Ni", "Ni", "Ni", "Ni", "Ni", "Mo", "Mo", "Ni", "Ni", "Ni", "Ni", "Ni", "Ni", "Ni", "Ni", "Mo", "Mo", "Ni", "Ni", "Ni", "Ni", "Ni", "Ni", "Ni", "Ni", "Mo", "Mo", "Ni", "Ni", "Ni", "Ni"], "cartesian_positions_angstrom": [[-1.691, 9.077, -15.346], [1.906, 3.826, -15.356], [1.335, 6.156, -15.328], [-1.137, 6.749, -15.347], [-3.554, 7.286, -15.326], [-0.52, 4.387, -15.326], [-2.316, 2.662, -15.267], [0.098, 2.042, -15.284], [-5.378, 5.56, -15.18], [-2.944, 4.958, -15.195], [-3.088, 8.738, -13.392], [-0.091, 5.76, -13.371], [-0.629, 8.108, -13.315], [2.291, 5.169, -13.259], [-2.444, 6.427, -13.29], [0.59, 3.451, -13.313], [-1.256, 1.686, -13.238], [-4.331, 4.584, -13.159], [-1.843, 4.083, -13.044], [-4.867, 6.953, -13.044], [-1.46, 1.609, -11.021], [-4.476, 4.344, -11.007], [-4.619, 7.404, -11.004], [-3.043, 8.696, -10.956], [-1.536, 4.242, -10.903], [-3.033, 2.9, -10.869], [-1.501, 7.445, -10.878], [1.567, 4.237, -10.863], [0.036, 3.023, -10.832], [1.55, 5.846, -9.989], [-1.511, 5.849, -9.966], [-4.548, 5.877, -9.958], [0.028, 5.871, -8.965], [0.014, 0.074, -8.946], [-3.026, 8.719, -8.95], [-3.033, 5.87, -8.944], [-3.018, 2.912, -8.917], [0.004, 2.904, -8.899], [-1.516, 8.727, -7.892], [1.545, 2.933, -7.882], [-1.512, 2.929, -7.852], [0.013, 5.744, -7.029], [-3.026, 11.545, -7.021], [-3.033, 5.74, -7.019], [-4.549, 4.522, -6.98], [1.532, 4.53, -6.972], [-1.507, 4.537, -6.969], [-1.511, 7.154, -6.875], [-4.547, 7.157, -6.874], [1.524, 7.151, -6.866], [-3.036, 5.966, -5.038], [0.007, 0.158, -5.039], [0.004, 5.966, -5.039], [-3.038, 8.578, -4.931], [0.0, 2.77, -4.931], [0.0, 8.578, -4.931], [-1.519, 7.369, -4.864], [-4.557, 7.369, -4.864], [-1.519, 1.561, -4.864], [-3.038, 4.38, -4.054], [-3.038, 10.188, -4.054], [0.0, 4.38, -4.054], [-1.519, 4.423, -3.02], [-4.557, 4.423, -3.02], [1.519, 4.423, -3.02], [-1.519, 7.234, -2.931], [-4.557, 7.234, -2.931], [1.519, 7.234, -2.931], [0.0, 7.276, -1.897], [-3.038, 7.276, -1.897], [0.0, 1.469, -1.897], [-1.519, 4.288, -1.087], [-1.519, 10.096, -1.087], [1.519, 4.288, -1.087], [0.0, 3.079, -1.02], [-3.038, 3.079, -1.02], [-3.038, 8.886, -1.02], [0.0, 5.69, -0.913], [-3.038, 5.69, -0.913], [-3.038, 11.498, -0.913], [-1.519, 4.504, 0.913], [-4.557, 4.504, 0.913], [1.519, 4.504, 0.913], [-1.519, 7.116, 1.02], [-4.557, 7.116, 1.02], [1.519, 7.116, 1.02], [0.0, 5.907, 1.087], [-3.038, 5.907, 1.087], [0.0, 0.099, 1.087], [-1.519, 2.918, 1.897], [-1.519, 8.726, 1.897], [1.519, 2.918, 1.897], [0.0, 2.961, 2.931], [-3.038, 2.961, 2.931], [-3.038, 8.769, 2.931], [0.0, 5.772, 3.02], [-3.038, 5.772, 3.02], [-3.038, 11.58, 3.02], [1.519, 5.814, 4.054], [-1.519, 5.814, 4.054], [-4.557, 5.814, 4.054], [0.0, 2.826, 4.864], [0.0, 8.634, 4.864], [-3.038, 8.634, 4.864], [-4.557, 7.424, 4.931], [-1.519, 1.616, 4.931], [-1.519, 7.424, 4.931], [1.514, 4.228, 5.038], [-1.525, 4.228, 5.038], [-1.529, 10.036, 5.039], [-3.046, 3.042, 6.866], [-3.054, 8.844, 6.873], [-0.014, 3.038, 6.875], [-0.017, 5.656, 6.969], [-3.057, 5.662, 6.97], [-3.052, 11.479, 6.98], [1.508, 4.453, 7.018], [-4.575, 4.456, 7.021], [-1.537, 4.449, 7.029], [-0.011, 7.264, 7.851], [-3.073, 7.259, 7.878], [-0.012, 1.465, 7.893], [-1.53, 7.29, 8.891], [1.491, 7.28, 8.921], [1.505, 4.32, 8.941], [-4.578, 7.28, 8.948], [-1.54, 10.116, 8.947], [-1.557, 4.317, 8.966], [-3.057, 10.119, 9.956], [-0.017, 4.339, 9.964], [-3.078, 4.342, 9.993], [-1.565, 7.166, 10.819], [-3.092, 5.958, 10.853], [-0.023, 2.744, 10.877], [-1.533, 1.481, 10.878], [0.004, 5.946, 10.902], [-4.563, 7.298, 10.952], [-2.99, 8.59, 11.0], [2.944, 5.84, 11.01], [-0.077, 8.576, 11.022], [-2.772, 9.013, 13.044], [0.276, 6.075, 13.039], [2.766, 5.574, 13.159], [-0.306, 8.472, 13.24], [-2.159, 6.699, 13.302], [0.875, 3.726, 13.281], [-0.94, 2.044, 13.327], [-3.863, 4.982, 13.284], [-1.477, 4.394, 13.37], [-4.552, 7.227, 13.389], [1.368, 5.193, 15.19], [-2.278, 10.398, 15.191], [-1.674, 8.109, 15.279], [0.739, 7.488, 15.272], [-1.056, 5.765, 15.323], [-4.099, 8.674, 15.326], [-0.438, 3.403, 15.347], [-2.909, 3.994, 15.333], [-3.479, 6.326, 15.357], [0.118, 1.073, 15.345], [1.815, 6.53, 17.366], [-1.216, 9.444, 17.364], [-0.606, 7.142, 17.386], [-3.631, 10.05, 17.349], [-1.815, 3.056, 17.4], [-4.85, 5.956, 17.404], [0.027, 4.804, 17.366], [-3.023, 7.709, 17.385], [-2.406, 5.396, 17.405], [0.623, 2.487, 17.395], [1.091, 3.845, 19.442], [-1.948, 6.754, 19.458], [-1.354, 4.44, 19.471], [-4.397, 7.343, 19.471], [0.478, 6.18, 19.464], [-2.561, 9.084, 19.465], [-0.729, 2.111, 19.459], [-3.762, 5.017, 19.459], [-0.136, 8.514, 19.488], [2.903, 5.605, 19.473], [0.326, 1.157, 21.525], [-2.705, 4.065, 21.534], [0.93, 7.558, 21.564], [-2.097, 10.46, 21.545], [-0.266, 3.496, 21.532], [-3.306, 6.404, 21.527], [1.561, 5.219, 21.545], [-1.49, 8.119, 21.583], [-0.857, 5.83, 21.563], [-3.904, 8.723, 21.566]]}}, {"contact_face": "(110)", "contact_strains_percent": [1.4, -1.4], "area_angstrom2": 70.6, "formula": "Ga64Mo15Ni66O96", "electron_barrier_eV": 0.38, "hole_barrier_eV": 3.8, "interface_energy_J_per_m2": 2.61, "k_mesh": [4, 4, 1], "largest_force_eV_per_angstrom": 0.082, "relaxation_settled": true, "thickest_mixed_layer_angstrom": 0.0, "contact_atoms": 81, "contact_atoms_over_3.6_angstrom_from_the_semiconductors": 56, "structure_from_the_learned_potential": {"lattice_angstrom": [[3.038, 5.808, 0.0], [-9.115, 5.808, 0.0], [1.743, -0.107, 37.771]], "species": ["Ni", "Ni", "Ni", "Ni", "Ni", "Mo", "Mo", "Mo", "Mo", "Mo", "Ni", "Ni", "Ni", "Ni", "Ni", "Ni", "Ni", "Ni", "Ni", "Ni", "Ni", "Ni", "Ni", "O", "O", "O", "O", "Ga", "O", "O", "O", "Ga", "Ga", "Ga", "O", "Ga", "Ga", "Ga", "Ga", "O", "O", "O", "O", "O", "O", "O", "O", "Ga", "Ga", "Ga", "Ga", "Ga", "Ga", "Ga", "Ga", "O", "O", "O", "O", "O", "O", "O", "O", "O", "O", "O", "O", "O", "O", "O", "O", "Ga", "Ga", "Ga", "Ga", "Ga", "Ga", "Ga", "Ga", "O", "O", "O", "O", "O", "O", "O", "O", "Ga", "Ga", "Ga", "Ga", "Ga", "Ga", "Ga", "Ga", "O", "O", "O", "O", "O", "O", "O", "O", "O", "O", "O", "O", "O", "O", "O", "O", "Ga", "Ga", "Ga", "Ga", "Ga", "Ga", "Ga", "Ga", "O", "O", "O", "O", "O", "O", "O", "O", "Ga", "Ga", "Ga", "Ga", "Ga", "Ga", "Ga", "Ga", "O", "O", "O", "O", "O", "O", "O", "O", "O", "O", "O", "O", "O", "O", "O", "O", "Ga", "Ga", "Ga", "Ga", "Ga", "Ga", "Ga", "Ga", "O", "O", "O", "O", "O", "O", "O", "O", "Ga", "Ga", "Ga", "Ga", "O", "Ga", "Ga", "Ga", "O", "O", "O", "O", "Ga", "O", "O", "O", "Ni", "Ni", "Ni", "Ni", "Ni", "Ni", "Ni", "Ni", "Ni", "Ni", "Ni", "Ni", "Ni", "Mo", "Mo", "Mo", "Mo", "Mo", "Ni", "Ni", "Ni", "Ni", "Ni", "Ni", "Ni", "Ni", "Ni", "Ni", "Ni", "Ni", "Ni", "Ni", "Ni", "Ni", "Ni", "Ni", "Ni", "Ni", "Mo", "Mo", "Mo", "Mo", "Mo", "Ni", "Ni", "Ni", "Ni", "Ni", "Ni", "Ni", "Ni", "Ni", "Ni", "Ni", "Ni", "Ni", "Ni", "Ni"], "cartesian_positions_angstrom": [[-5.505, 9.292, -15.784], [-4.881, 5.794, -15.737], [-0.064, 1.161, -15.723], [-1.262, 8.081, -15.67], [-0.683, 4.609, -15.658], [-6.763, 7.287, -14.984], [1.708, 4.986, -14.953], [-3.122, 9.614, -14.922], [-1.969, 2.635, -14.821], [-2.566, 6.123, -14.792], [-8.128, 5.352, -14.2], [-3.802, 4.146, -14.137], [-4.424, 7.654, -14.143], [0.433, 2.968, -14.146], [-0.173, 6.453, -14.102], [-6.289, 9.118, -13.417], [-5.668, 5.671, -13.391], [-2.047, 8.002, -13.255], [-0.881, 1.071, -13.254], [-1.413, 4.474, -13.238], [-4.058, 9.585, -12.742], [-7.586, 7.125, -12.744], [0.944, 4.825, -12.693], [-1.548, 4.246, -11.163], [-1.473, 7.428, -11.156], [-1.498, 1.664, -11.115], [-4.528, 4.189, -10.947], [-6.036, 8.682, -10.855], [1.478, 4.253, -10.921], [-4.549, 7.403, -10.918], [-4.576, 10.036, -10.875], [-3.053, 2.944, -10.839], [-0.02, 2.939, -10.792], [-3.004, 8.662, -10.796], [-7.636, 7.447, -10.845], [-1.513, 5.847, -10.136], [1.509, 5.914, -10.026], [-4.542, 5.794, -10.014], [-7.598, 5.809, -9.93], [-0.033, 5.88, -9.055], [-2.981, 5.832, -9.044], [-0.037, 0.096, -8.984], [-6.055, 5.842, -8.976], [-6.09, 8.727, -8.922], [-3.012, 2.879, -8.93], [-0.035, 2.942, -8.903], [-3.014, 8.678, -8.9], [-4.562, 8.723, -7.874], [1.513, 2.932, -7.861], [-4.535, 2.927, -7.854], [-1.529, 2.939, -7.817], [-3.027, 5.764, -7.052], [-0.009, 5.756, -7.046], [-6.069, 5.739, -7.028], [-6.085, 11.551, -7.025], [-4.561, 10.348, -7.032], [1.503, 4.549, -7.014], [-4.533, 4.543, -7.016], [-1.52, 4.55, -6.979], [-4.549, 7.145, -6.906], [-7.603, 7.152, -6.905], [-1.506, 7.151, -6.898], [-1.531, 1.341, -6.895], [-3.039, 5.964, -5.068], [0.002, 5.962, -5.065], [-6.078, 5.958, -5.071], [0.002, 0.15, -5.068], [-3.038, 8.578, -4.931], [-3.038, 2.77, -4.931], [-6.076, 8.578, -4.931], [0.0, 2.77, -4.931], [-1.519, 7.369, -4.864], [-1.519, 1.561, -4.864], [-4.557, 7.369, -4.864], [-7.596, 7.369, -4.864], [-3.038, 4.38, -4.054], [0.0, 4.38, -4.054], [-6.076, 4.38, -4.054], [-6.076, 10.188, -4.054], [-1.519, 4.423, -3.02], [1.519, 4.423, -3.02], [-4.557, 4.423, -3.02], [-4.557, 10.231, -3.02], [-1.519, 7.234, -2.931], [-1.519, 1.426, -2.931], [-4.557, 7.234, -2.931], [-7.596, 7.234, -2.931], [0.0, 7.276, -1.897], [0.0, 1.469, -1.897], [-3.038, 7.276, -1.897], [-6.076, 7.276, -1.897], [-1.519, 4.288, -1.087], [1.519, 4.288, -1.087], [-4.557, 4.288, -1.087], [-4.557, 10.096, -1.087], [0.0, 3.079, -1.02], [-6.076, 8.886, -1.02], [-3.038, 3.079, -1.02], [-3.038, 8.886, -1.02], [0.0, 5.69, -0.913], [-6.076, 11.498, -0.913], [-3.038, 5.69, -0.913], [-6.076, 5.69, -0.913], [-1.519, 4.504, 0.913], [1.519, 4.504, 0.913], [-4.557, 4.504, 0.913], [-4.557, 10.312, 0.913], [-1.519, 7.116, 1.02], [-1.519, 1.308, 1.02], [-4.557, 7.116, 1.02], [-7.596, 7.116, 1.02], [0.0, 5.907, 1.087], [0.0, 0.099, 1.087], [-3.038, 5.907, 1.087], [-6.076, 5.907, 1.087], [-1.519, 2.918, 1.897], [1.519, 2.918, 1.897], [-4.557, 2.918, 1.897], [-4.557, 8.726, 1.897], [0.0, 2.961, 2.931], [-6.076, 8.769, 2.931], [-3.038, 2.961, 2.931], [-3.038, 8.769, 2.931], [0.0, 5.772, 3.02], [-6.076, 11.58, 3.02], [-3.038, 5.772, 3.02], [-6.076, 5.772, 3.02], [1.519, 5.814, 4.054], [-7.596, 5.814, 4.054], [-1.519, 5.814, 4.054], [-4.557, 5.814, 4.054], [0.0, 2.826, 4.864], [-6.076, 8.634, 4.864], [-3.038, 2.826, 4.864], [-3.038, 8.634, 4.864], [-7.596, 7.424, 4.931], [-4.557, 7.424, 4.931], [-1.519, 1.616, 4.931], [-1.519, 7.424, 4.931], [1.524, 4.237, 5.074], [-4.567, 10.043, 5.075], [-1.507, 4.233, 5.063], [-4.565, 4.235, 5.065], [-3.046, 3.055, 6.88], [-3.058, 8.867, 6.894], [-6.077, 8.844, 6.918], [0.033, 3.03, 6.922], [-3.058, 5.657, 6.997], [-6.104, 5.669, 7.009], [0.017, 5.637, 7.023], [-6.054, 11.464, 7.042], [-1.522, 4.452, 7.001], [-4.585, 4.462, 7.025], [1.545, 4.44, 7.042], [-4.561, 10.248, 7.067], [-3.057, 7.277, 7.833], [0.002, 7.274, 7.826], [-6.107, 7.266, 7.891], [0.048, 1.456, 7.909], [-1.531, 7.326, 8.868], [-1.517, 1.487, 8.886], [-4.572, 7.308, 8.915], [-1.538, 4.332, 8.926], [-4.612, 4.356, 8.988], [1.583, 4.279, 9.025], [-7.57, 7.256, 9.05], [-4.55, 10.158, 9.091], [-0.006, 4.349, 9.9], [-3.053, 4.415, 9.923], [-6.064, 4.32, 10.106], [-6.065, 10.132, 10.126], [-0.007, 5.989, 10.757], [-4.505, 7.258, 10.812], [-1.546, 1.492, 10.782], [-1.548, 7.272, 10.784], [-0.118, 2.793, 10.885], [-3.047, 5.979, 10.908], [-3.067, 2.818, 10.927], [-3.04, 8.534, 11.063], [-7.555, 7.116, 11.003], [-0.047, 0.129, 11.084], [-5.99, 5.901, 11.164], [-5.961, 8.554, 11.175], [-3.555, 3.783, 12.6], [0.574, 2.762, 12.651], [-0.024, 6.136, 12.684], [-5.577, 5.352, 13.18], [-6.183, 8.817, 13.201], [-0.678, 0.648, 13.219], [-1.944, 7.632, 13.314], [-1.308, 4.179, 13.373], [-7.448, 6.85, 14.031], [-3.189, 5.665, 14.066], [-2.54, 2.172, 14.102], [-3.79, 9.166, 14.077], [1.082, 4.538, 14.136], [-5.04, 7.192, 14.736], [-5.64, 10.669, 14.782], [-4.475, 3.711, 14.836], [-0.213, 2.521, 14.903], [-0.85, 6.032, 14.921], [-6.336, 5.234, 15.592], [-6.928, 8.694, 15.608], [1.56, 6.364, 15.668], [-2.725, 7.532, 15.667], [-2.11, 4.028, 15.716], [-3.966, 5.57, 16.457], [-4.564, 9.063, 16.438], [-8.205, 6.719, 16.46], [0.281, 4.386, 16.508], [-0.328, 7.88, 16.5], [-5.837, 7.083, 17.178], [-6.458, 10.556, 17.206], [-1.008, 2.408, 17.287], [-1.623, 5.9, 17.295], [-5.253, 3.593, 17.238], [-3.47, 7.434, 18.028], [-7.106, 5.115, 18.012], [1.392, 2.774, 18.044], [0.771, 6.248, 18.074], [-2.872, 3.932, 18.06], [-5.359, 8.94, 18.818], [0.104, 0.795, 18.857], [-0.511, 4.271, 18.896], [-1.114, 7.761, 18.874], [-4.751, 5.451, 18.826], [-6.64, 6.967, 19.638], [1.854, 4.625, 19.67], [-1.798, 2.287, 19.697], [-2.396, 5.782, 19.677], [-2.99, 9.282, 19.64], [-4.245, 7.318, 20.412], [-4.859, 10.804, 20.425], [0.584, 2.656, 20.508], [-0.03, 6.126, 20.533], [-3.647, 3.815, 20.453], [-6.155, 8.826, 21.217], [-0.7, 0.676, 21.252], [-1.305, 4.15, 21.273], [-1.897, 7.644, 21.243], [-5.54, 5.34, 21.197]]}, "structure_relaxed_in_r2scan": {"lattice_angstrom": [[3.038, 5.808, 0.0], [-9.115, 5.808, 0.0], [1.729, -0.188, 37.808]], "species": ["Ni", "Ni", "Ni", "Ni", "Ni", "Mo", "Mo", "Mo", "Mo", "Mo", "Ni", "Ni", "Ni", "Ni", "Ni", "Ni", "Ni", "Ni", "Ni", "Ni", "Ni", "Ni", "Ni", "O", "O", "O", "O", "Ga", "O", "O", "O", "Ga", "Ga", "Ga", "O", "Ga", "Ga", "Ga", "Ga", "O", "O", "O", "O", "O", "O", "O", "O", "Ga", "Ga", "Ga", "Ga", "Ga", "Ga", "Ga", "Ga", "O", "O", "O", "O", "O", "O", "O", "O", "O", "O", "O", "O", "O", "O", "O", "O", "Ga", "Ga", "Ga", "Ga", "Ga", "Ga", "Ga", "Ga", "O", "O", "O", "O", "O", "O", "O", "O", "Ga", "Ga", "Ga", "Ga", "Ga", "Ga", "Ga", "Ga", "O", "O", "O", "O", "O", "O", "O", "O", "O", "O", "O", "O", "O", "O", "O", "O", "Ga", "Ga", "Ga", "Ga", "Ga", "Ga", "Ga", "Ga", "O", "O", "O", "O", "O", "O", "O", "O", "Ga", "Ga", "Ga", "Ga", "Ga", "Ga", "Ga", "Ga", "O", "O", "O", "O", "O", "O", "O", "O", "O", "O", "O", "O", "O", "O", "O", "O", "Ga", "Ga", "Ga", "Ga", "Ga", "Ga", "Ga", "Ga", "O", "O", "O", "O", "O", "O", "O", "O", "Ga", "Ga", "Ga", "Ga", "O", "Ga", "Ga", "Ga", "O", "O", "O", "O", "Ga", "O", "O", "O", "Ni", "Ni", "Ni", "Ni", "Ni", "Ni", "Ni", "Ni", "Ni", "Ni", "Ni", "Ni", "Ni", "Mo", "Mo", "Mo", "Mo", "Mo", "Ni", "Ni", "Ni", "Ni", "Ni", "Ni", "Ni", "Ni", "Ni", "Ni", "Ni", "Ni", "Ni", "Ni", "Ni", "Ni", "Ni", "Ni", "Ni", "Ni", "Mo", "Mo", "Mo", "Mo", "Mo", "Ni", "Ni", "Ni", "Ni", "Ni", "Ni", "Ni", "Ni", "Ni", "Ni", "Ni", "Ni", "Ni", "Ni", "Ni"], "cartesian_positions_angstrom": [[-5.466, 9.348, -15.798], [-4.842, 5.85, -15.77], [-0.023, 1.228, -15.749], [-1.222, 8.146, -15.706], [-0.655, 4.675, -15.671], [-6.731, 7.358, -14.996], [1.759, 5.041, -14.984], [-3.08, 9.679, -14.932], [-1.925, 2.696, -14.892], [-2.522, 6.201, -14.853], [-8.103, 5.408, -14.208], [-3.74, 4.214, -14.154], [-4.37, 7.694, -14.154], [0.46, 3.046, -14.153], [-0.127, 6.528, -14.104], [-6.209, 9.178, -13.419], [-5.632, 5.737, -13.438], [-2.034, 8.074, -13.294], [-0.814, 1.138, -13.324], [-1.355, 4.544, -13.253], [-3.969, 9.664, -12.748], [-7.494, 7.224, -12.771], [1.041, 4.883, -12.722], [-1.544, 4.237, -11.122], [-1.433, 7.406, -11.065], [-1.508, 1.675, -11.007], [-4.494, 4.159, -10.891], [-6.046, 8.661, -10.92], [1.4, 4.272, -10.892], [-4.554, 7.388, -10.868], [-4.598, 10.024, -10.862], [-3.039, 2.924, -10.769], [-0.037, 2.942, -10.736], [-2.997, 8.623, -10.844], [-7.698, 7.443, -10.816], [-1.519, 5.824, -10.09], [1.49, 5.904, -9.982], [-4.553, 5.774, -10.008], [-7.621, 5.799, -9.94], [-0.045, 5.868, -8.983], [-2.996, 5.812, -8.999], [-0.046, 0.073, -8.944], [-6.076, 5.826, -8.962], [-6.107, 8.723, -8.928], [-3.01, 2.882, -8.855], [-0.044, 2.948, -8.836], [-3.016, 8.67, -8.903], [-4.57, 8.718, -7.916], [1.522, 2.93, -7.856], [-4.558, 2.929, -7.848], [-1.532, 2.941, -7.766], [-3.042, 5.761, -7.047], [-0.014, 5.744, -7.029], [-6.08, 5.734, -7.035], [-6.083, 11.532, -7.018], [-4.565, 10.325, -7.0], [1.503, 4.533, -6.957], [-4.55, 4.537, -6.972], [-1.531, 4.548, -6.91], [-4.558, 7.149, -6.888], [-7.602, 7.146, -6.874], [-1.52, 7.151, -6.864], [-1.531, 1.33, -6.85], [-3.049, 5.973, -5.036], [-0.0, 5.97, -5.03], [-6.081, 5.964, -5.046], [0.006, 0.155, -5.038], [-3.038, 8.578, -4.931], [-3.038, 2.77, -4.931], [-6.076, 8.578, -4.931], [0.0, 2.77, -4.931], [-1.519, 7.369, -4.864], [-1.519, 1.561, -4.864], [-4.557, 7.369, -4.864], [-7.596, 7.369, -4.864], [-3.038, 4.38, -4.054], [0.0, 4.38, -4.054], [-6.076, 4.38, -4.054], [-6.076, 10.188, -4.054], [-1.519, 4.423, -3.02], [1.519, 4.423, -3.02], [-4.557, 4.423, -3.02], [-4.557, 10.231, -3.02], [-1.519, 7.234, -2.931], [-1.519, 1.426, -2.931], [-4.557, 7.234, -2.931], [-7.596, 7.234, -2.931], [0.0, 7.276, -1.897], [0.0, 1.469, -1.897], [-3.038, 7.276, -1.897], [-6.076, 7.276, -1.897], [-1.519, 4.288, -1.087], [1.519, 4.288, -1.087], [-4.557, 4.288, -1.087], [-4.557, 10.096, -1.087], [0.0, 3.079, -1.02], [-6.076, 8.886, -1.02], [-3.038, 3.079, -1.02], [-3.038, 8.886, -1.02], [0.0, 5.69, -0.913], [-6.076, 11.498, -0.913], [-3.038, 5.69, -0.913], [-6.076, 5.69, -0.913], [-1.519, 4.504, 0.913], [1.519, 4.504, 0.913], [-4.557, 4.504, 0.913], [-4.557, 10.312, 0.913], [-1.519, 7.116, 1.02], [-1.519, 1.308, 1.02], [-4.557, 7.116, 1.02], [-7.596, 7.116, 1.02], [0.0, 5.907, 1.087], [0.0, 0.099, 1.087], [-3.038, 5.907, 1.087], [-6.076, 5.907, 1.087], [-1.519, 2.918, 1.897], [1.519, 2.918, 1.897], [-4.557, 2.918, 1.897], [-4.557, 8.726, 1.897], [0.0, 2.961, 2.931], [-6.076, 8.769, 2.931], [-3.038, 2.961, 2.931], [-3.038, 8.769, 2.931], [0.0, 5.772, 3.02], [-6.076, 11.58, 3.02], [-3.038, 5.772, 3.02], [-6.076, 5.772, 3.02], [1.519, 5.814, 4.054], [-7.596, 5.814, 4.054], [-1.519, 5.814, 4.054], [-4.557, 5.814, 4.054], [0.0, 2.826, 4.864], [-6.076, 8.634, 4.864], [-3.038, 2.826, 4.864], [-3.038, 8.634, 4.864], [-7.596, 7.424, 4.931], [-4.557, 7.424, 4.931], [-1.519, 1.616, 4.931], [-1.519, 7.424, 4.931], [1.522, 4.232, 5.044], [-4.571, 10.036, 5.044], [-1.511, 4.226, 5.033], [-4.569, 4.229, 5.033], [-3.053, 3.058, 6.849], [-3.06, 8.869, 6.865], [-6.088, 8.846, 6.885], [0.03, 3.029, 6.888], [-3.06, 5.674, 6.937], [-6.116, 5.677, 6.968], [0.011, 5.652, 6.972], [-6.064, 11.474, 7.006], [-1.526, 4.461, 6.989], [-4.587, 4.475, 7.011], [1.535, 4.448, 7.04], [-4.571, 10.253, 7.061], [-3.053, 7.275, 7.834], [-0.015, 7.278, 7.828], [-6.134, 7.266, 7.888], [0.05, 1.456, 7.922], [-1.536, 7.328, 8.864], [-1.527, 1.502, 8.849], [-4.586, 7.308, 8.866], [-1.546, 4.364, 8.885], [-4.611, 4.375, 8.936], [1.561, 4.268, 8.99], [-7.577, 7.255, 9.052], [-4.571, 10.161, 9.035], [-0.023, 4.371, 9.888], [-3.058, 4.425, 9.902], [-6.074, 4.328, 10.043], [-6.082, 10.113, 10.101], [0.0, 6.01, 10.728], [-4.506, 7.276, 10.766], [-1.559, 1.501, 10.756], [-1.559, 7.29, 10.84], [-0.234, 2.87, 10.908], [-3.071, 5.997, 10.856], [-3.074, 2.845, 10.888], [-3.064, 8.552, 10.972], [-7.556, 7.03, 11.11], [-0.084, 0.13, 10.992], [-5.964, 5.88, 11.128], [-5.912, 8.574, 11.17], [-3.543, 3.731, 12.636], [0.6, 2.762, 12.593], [-0.026, 6.118, 12.69], [-5.574, 5.345, 13.184], [-6.159, 8.801, 13.202], [-0.654, 0.665, 13.242], [-1.9, 7.609, 13.336], [-1.279, 4.161, 13.39], [-7.429, 6.836, 13.997], [-3.169, 5.674, 14.064], [-2.508, 2.156, 14.113], [-3.782, 9.147, 14.07], [1.121, 4.525, 14.129], [-5.013, 7.173, 14.784], [-5.619, 10.671, 14.807], [-4.454, 3.701, 14.85], [-0.178, 2.519, 14.888], [-0.812, 6.014, 14.923], [-6.298, 5.226, 15.58], [-6.885, 8.684, 15.593], [1.591, 6.361, 15.672], [-2.689, 7.525, 15.675], [-2.091, 4.021, 15.717], [-3.946, 5.556, 16.461], [-4.536, 9.045, 16.442], [-8.173, 6.711, 16.449], [0.301, 4.378, 16.5], [-0.312, 7.873, 16.499], [-5.817, 7.068, 17.205], [-6.437, 10.54, 17.214], [-0.984, 2.396, 17.289], [-1.6, 5.887, 17.314], [-5.225, 3.579, 17.262], [-3.45, 7.417, 18.035], [-7.086, 5.098, 18.008], [1.413, 2.762, 18.037], [0.787, 6.232, 18.073], [-2.854, 3.914, 18.068], [-5.33, 8.93, 18.835], [0.133, 0.784, 18.857], [-0.482, 4.258, 18.886], [-1.09, 7.749, 18.881], [-4.727, 5.44, 18.846], [-6.602, 6.956, 19.653], [1.89, 4.615, 19.686], [-1.762, 2.278, 19.703], [-2.363, 5.773, 19.689], [-2.956, 9.278, 19.655], [-4.215, 7.304, 20.411], [-4.821, 10.793, 20.42], [0.621, 2.648, 20.496], [0.004, 6.114, 20.523], [-3.623, 3.804, 20.452], [-6.121, 8.81, 21.233], [-0.671, 0.659, 21.26], [-1.276, 4.144, 21.274], [-1.871, 7.636, 21.26], [-5.505, 5.322, 21.226]]}}], "notes_on_the_results": {"notes": ["at electron barriers under 0.31 eV the Fermi level is inside r²SCAN's own conduction band, whose electrons may hold the barrier up", "the valence edge is the highest level on the k-mesh, without spin–orbit coupling, so the gap and the hole barrier may be a little over this method's converged values"]}, "run_times": ["structure search with the learned potential PET-MAD, 8 runs (166 to 241 atoms): 875 to 1,805 s each on 16 vCPUs (AMD EPYC, Intel Xeon).", "r²SCAN relaxation, 4 runs (180 to 241 atoms): 235 to 937 s each on 16 vCPUs (AMD EPYC).", "r²SCAN single point (180 atoms): 1,402 s on 16 vCPUs (AMD EPYC).", "r²SCAN single point, 2 runs (190 atoms): 292 to 422 s each on 16 vCPUs (AMD EPYC).", "r²SCAN single point (241 atoms): 286 s on 60 vCPUs (Intel Xeon)."]}